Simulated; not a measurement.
{"formula": "Ca2ScTaO6", "space_group": "P2_1/m", "property": "band gap under pressure", "method": {"name": "r²SCAN, from cells of slightly less and more volume with the shape and atoms relaxed, at 0 K", "program": "dft", "known_error": "In our tests of r²SCAN on nine mostly stiff crystals without moments, the gap's dE/d ln V was on average 1.0 eV from the measured one and its dE/dP 7 meV per GPa, though a soft crystal's error per GPa can be many times that."}, "notes": ["The slopes leave out spin–orbit coupling, which can change them.", "The remaining notes are on the crystal's structure and ground state.", "In a wide-gap oxide of Ti, V, Nb, Ta, Mo or W, the gap in r²SCAN is typically 0 to 15% below the measured edge of absorption, by our tests."], "caution": "Some of these results are doubtful; see the notes after them.", "structure": {"cell": {"a": 5.5, "b": 7.823, "c": 5.678, "beta": 90.21}, "sites": [["Ca", "2e", 0.0137, 0.25, 0.4396], ["Ca", "2e", 0.4945, 0.25, 0.9561], ["Sc", "2a", 0, 0, 0], ["Ta", "2d", 0.5, 0, 0.5], ["O", "2e", 0.5955, 0.25, 0.5306], ["O", "2e", 0.9008, 0.25, 0.0382], ["O", "4f", 0.2103, 0.0503, 0.6904], ["O", "4f", 0.3115, 0.0505, 0.2121]], "relaxed_in": "r²SCAN", "starting_structure": "a calculated one from the Open Quantum Materials Database"}, "values": {"gap_slope_with_pressure_meV_per_GPa": -1.1, "gap_slope_with_log_volume_eV": 0.18, "least_direct_gap_slope_with_log_volume_eV": 0.04, "hydrostatic_bulk_modulus_GPa": 166}, "ground_state": {"method": "r²SCAN", "program": "dft", "energy_above_hull_meV_per_atom": 23, "band_gap_eV": 3.89, "band_gap_with_spin_orbit_eV": 3.81, "magnetic_order": "none"}, "notes_on_the_results": {"notes": ["With 2% less and more volume (steps of 0.02 in ln V), and the shape and atoms relaxed, the pressure changes by +3.46 and −3.18 GPa, which is a bulk modulus of 166 GPa. Each 1% of volume changes a by 0.37%, b by 0.32% and c by 0.31%, and the angles too.", "The r²SCAN gap changes by −3 meV when squeezed and by +4 meV when stretched, so dE/d ln V is 0.18 eV and dE/dP is −1.1 meV per GPa.", "The least direct gap changes by 0 meV when squeezed and by +1 meV when stretched, so its dE/d ln V is 0.04 eV and its dE/dP is −0.2 meV per GPa.", "A slope of under 1 eV in the volume is within the method's error, so even its sign is unsure.", "The remaining notes are on the crystal's structure and ground state.", "The crystal lies 23 meV per atom above another structure of this formula, one from the Materials Project in space group P2_1/c."]}, "run_times": {"this_property": ["r²SCAN relaxation in a fixed cell, 7 runs (20 atoms, 150 k-points): from 8 s (1 step) to 20 s (2 steps) on 16 vCPUs, summing to 83 s.", "r²SCAN single point with band energies, 3 runs (20 atoms, 36 k-points): from 6 s to 13 s (both of those: bands at 60 k-points) on 16 vCPUs, summing to 32 s.", "Together these used 31 vCPU-minutes."]}}